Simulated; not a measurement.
{"formula": "ZrPd2Pt", "space_group": "Cmcm", "property": "orbital make-up of the electronic states", "method": {"name": "r²SCAN, with Löwdin's projections of the states", "program": "our DFT code", "known_error": "In our tests on 61 crystals, our DFT code and VASP agreed within 0.05 eV on a centre and 1 point on a share nine times in ten, but another choice of orbitals often changes a share by 10 to 60% of itself, and typically moves a centre by 0.1 eV, or by 0.3 for an early metal's d and 0.7 for a metal's p."}, "notes": ["Our DFT code projects the states on free atoms' orbitals, made orthogonal by Löwdin's method, and our own script averages over energy, so counts and shares are approximate.", "A shell's centre is the mean energy of the middle 80% of its filled states, over all its element's atoms, and its marks are the means around their 10% and 90% points. Its count includes its share of the bonds, so a formally empty shell has one too.", "Energies are from the Fermi level, and states are counted down to −12 eV, or −17 for Zr 4d. A shell may have gaps between its marks, so its centre is a mean and needn't be a level. Weight in a distant band can pull a mark far out, and the centre too.", "Densities of states are of both spins, and are converged to about 5%, except beside narrow peaks and in dips. Those at the Fermi level are averaged over about 0.1 eV, so beside a steep edge they take in its tail.", "The rest of the states lies in shells that aren't named, such as most elements' outer s, or in no orbital, as between the atoms. Most metals' empty p shells aren't projected on, so their neighbours' counts and shares take in part of that weight.", "These states are calculated without spin–orbit coupling, which would split Pt 5d."], "values": {"filled_shells": {"Zr 4d": {"electrons_per_atom": 2.8, "centre_eV": -3.32, "lower_mark_eV": -5.7, "upper_mark_eV": -0.8}, "Pd 4d": {"electrons_per_atom": 9.3, "centre_eV": -3.37, "lower_mark_eV": -5.3, "upper_mark_eV": -1.5}, "Pt 5d": {"electrons_per_atom": 9.0, "centre_eV": -3.61, "lower_mark_eV": -5.4, "upper_mark_eV": -1.5}}, "states_at_the_fermi_level_per_eV_per_atom": 0.28, "mean_states_per_eV_per_atom_in_ranges_from_the_fermi_level": {"−1.5 to 0 eV": 0.66, "−0.3 to 0 eV": 0.19, "0 to 0.3 eV": 0.31, "0 to 1.5 eV": 0.55}, "shares_at_the_fermi_level_percent": {"Pd 4d": 28, "Zr 4d": 23, "Pt 5d": 12, "the rest": 37}, "states_at_the_fermi_level_per_eV_per_atom_of_its_element": {"Zr 4d": 0.26, "Pd 4d": 0.16, "Pt 5d": 0.14}}, "structure": {"cell": {"a": 5.636, "b": 9.832, "c": 4.652}, "sites": [["Zr", "4c", 0, 0.1699, 0.25], ["Pd", "8g", 0.2471, 0.4202, 0.25], ["Pt", "4c", 0, 0.6661, 0.25]], "relaxed_in": "r²SCAN", "starting_structure": "a calculated one from the Alexandria database"}, "ground_state": {"method": "r²SCAN", "program": "our DFT code", "energy_above_hull_meV_per_atom": 0, "magnetic_order": "none"}, "notes_on_the_results": {"notes": ["Within 1.5 eV of the Fermi level the density of states, per eV and atom and averaged over about 0.1 eV, is highest (1.49) at +1.35 eV. Within 1.5 eV of the Fermi level it is lowest (0.13) at −0.25 eV."]}, "run_times": {"this_property": ["Our DFT code, r²SCAN single point with density of states (8 atoms, 392 k-points, 14×14×14 k-mesh for the density of states): 33 s on 16 vCPUs (AMD EPYC)."]}}